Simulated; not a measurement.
{"formula": "AgOs2O2Br6", "space_group": "Cm", "property": "relaxed structure and formation energy", "method": {"name": "r²SCAN+rVV10", "program": "dft", "known_error": "On layered crystals in our tests, it missed measured formation enthalpies by 0.08 eV per atom and volumes by 1.9% on average. Its competing phases and elements may have used any of our builds. Put on one zero, their energies agreed within 0.13 meV per atom in nine of ten, but about one magnetic run in fifty ended in another state."}, "notes": ["A learned potential took the relaxation's first steps, and DFT finished it. No distortion of lower symmetry was looked for, except any that an order of spins or orbitals brings, so the crystal may be unstable against one.", "The values with spin–orbit coupling rest on a further run, with no atom moved. All the others leave it out.", "The hull is built from a list of measured and predicted phases of these elements, in the same method. Most of those were relaxed by a learned potential and then loosely by DFT, which in a few left the potential's cell as it was.", "In our tests the cohesive energies of 22 transition metals missed by 0.4 eV per atom on average, and a compound carries its elements' errors in proportion.", "The states at the Fermi level are averaged over about 0.1 eV.", "A label such as Os1 counts that element's sites, in the structure's order.", "Our list of phases has no other structure of this formula, so none was compared."], "values": {"formation_energy_eV_per_atom": -0.534, "energy_above_hull_meV_per_atom": 0, "cohesive_energy_eV_per_atom": 3.71, "band_gap_eV": 0.0, "states_at_fermi_level_per_eV_per_atom": 0.49, "unenhanced_sommerfeld_coefficient_mJ_per_K2_per_mol_of_atoms": 1.15, "density_g_per_cm3": 6.63, "volume_Å3_per_atom": 22.77, "magnetic_order": "none", "formation_energy_with_spin_orbit_eV_per_atom": -0.54, "band_gap_with_spin_orbit_eV": 0.0, "states_at_fermi_level_with_spin_orbit_per_eV_per_atom": 0.49, "dimensions_of_bonding": 2, "is_polar": true, "nearest_neighbours_Å": {"Os–O": 1.83, "Os–Br": 2.48, "Ag–Br": 2.72}, "neighbours": {"Ag": "6 Br at 2.72 to 3.00 Å [AgBr₆ trigonal prism]", "Os1 and Os2": "2 O at 1.83 Å (178 to 179° apart) and 4 Br at 2.48 to 2.56 Å [OsO₂Br₄ octahedron, angles 85 to 94°]", "O1 and O2": "2 Os at 1.83 Å (178 to 179° apart)", "Br1 and Br4": "2 Os at 2.54 to 2.56 Å (95° apart)", "Br2 and Br6": "1 Os at 2.48 to 2.49 Å and 1 Ag at 2.72 to 2.82 Å (Os–Br–Ag 95 to 97°)", "Br3 and Br5": "1 Os at 2.50 to 2.51 Å and 2 Ag at 2.89 to 3.00 Å"}, "shortest_distances_of_other_pairs_Å": {"Ag–O": 3.36, "Ag–Ag": 3.67, "Os–Os": 3.67, "Ag–Os": 3.81}, "lowest_mixture_of_other_formulas": [{"formula": "OsOBr2", "space_group": "Immm", "share_of_atoms": 0.436, "formation_energy_eV_per_atom": -0.595, "structure_is_by_analogy": true}, {"formula": "OsOBr3", "space_group": "P4_2/mnm", "share_of_atoms": 0.364, "formation_energy_eV_per_atom": -0.49, "structure_is_by_analogy": true}, {"formula": "Ag5Br6", "space_group": "C2/m", "share_of_atoms": 0.2, "formation_energy_eV_per_atom": -0.418, "structure_is_from": "Alexandria"}], "energy_above_that_mixture_meV_per_atom": -13}, "structure": {"cell": {"a": 12.853, "b": 3.669, "c": 11.193, "beta": 108.37}, "sites": [["Ag", "2a", 0, 0, 0], ["Os", "2a", 0.1769, 0, 0.3558], ["Os", "2a", 0.351, 0, 0.6959], ["O", "2a", 0.6783, 0, 0.358], ["O", "2a", 0.8498, 0, 0.6943], ["Br", "2a", 0.1473, 0, 0.5708], ["Br", "2a", 0.2128, 0, 0.1501], ["Br", "2a", 0.3193, 0, 0.9056], ["Br", "2a", 0.3811, 0, 0.4822], ["Br", "2a", 0.5514, 0, 0.8142], ["Br", "2a", 0.9771, 0, 0.2427]], "relaxed_in": "r²SCAN+rVV10", "before_relaxation": {"source": "a guess, made by putting other elements into another crystal's structure, and relaxing or resizing it with learned potentials", "space_group": "Cm", "cell": {"a": 14.003, "b": 3.676, "c": 11.276, "beta": 111.06}, "sites": [["Ag", "2a", 0, 0, 0], ["Os", "2a", 0.1789, 0, 0.3558], ["Os", "2a", 0.3502, 0, 0.7008], ["O", "2a", 0.6804, 0, 0.359], ["O", "2a", 0.8489, 0, 0.6987], ["Br", "2a", 0.1568, 0, 0.5741], ["Br", "2a", 0.2079, 0, 0.1504], ["Br", "2a", 0.3248, 0, 0.9103], ["Br", "2a", 0.3736, 0, 0.4856], ["Br", "2a", 0.5397, 0, 0.8208], ["Br", "2a", 0.9899, 0, 0.2428]]}}, "notes_on_the_results": {"notes": ["Through its 6 Br, Ag shares edges with 2 Ag and 3 Os. Through its 2 O and 4 Br, Os1 shares edges with 1 Ag and 1 Os, and corners with 2 Os (Os–O–Os 178°). Through its 2 O and 4 Br, Os2 shares edges with 2 Ag and 1 Os, and corners with 2 Os (Os–O–Os 179°).", "The strongest bonds, judged by their lengths, form layers, and the shortest contact between those is Br–Br at 3.42 Å.", "The formation energy is relative to fcc Ag, hcp Os, O₂ molecules and solid Br₂.", "Weak moments appear on a coarse mesh of k-points, but the finest leaves only a net 0.14 μB in its cell of 11 atoms, which counts as a trace."]}, "run_times": {"relaxation_and_ground_state": ["The learned potential PET-MAD, first guess at the structure, which DFT may not use (11 atoms): 11 s on 4 vCPUs (AMD EPYC).", "r²SCAN+rVV10 single point, 2 runs (11 atoms): 14 s (80 k-points, light settings) and 21 s (36 k-points, spin-polarised) on 4 vCPUs (AMD EPYC).", "r²SCAN+rVV10 single point, 22 runs (spin-polarised, light settings): from 8 s (11 atoms, 96 k-points) to 59 s (44 atoms, 36 k-points) on 16 vCPUs (AMD EPYC), summing to 6.3 min.", "r²SCAN+rVV10 relaxation, 8 runs: from 30 s (11 atoms, 432 k-points, 6 steps) to 2.9 min (22 atoms, 216 k-points, spin-polarised, 6 steps) on 16 vCPUs (AMD EPYC), summing to 11 min.", "r²SCAN+rVV10 single point with band energies (11 atoms, 225 k-points, bands at 253 k-points): 27 s on 16 vCPUs (AMD EPYC).", "r²SCAN+rVV10 single point with density of states (11 atoms, 90 k-points, 720-point k-mesh for the density of states): 17 s on 16 vCPUs (AMD EPYC).", "r²SCAN+rVV10+SOC single point with density of states (11 atoms, 90 k-points, 720-point k-mesh for the density of states): 42 s on 16 vCPUs (AMD EPYC).", "Together these used 5.0 vCPU-hours."]}}